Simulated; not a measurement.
{"formula": "NaYSi2O6", "space_group": "C2/c", "property": "Bader charges", "method": {"name": "r²SCAN, with Bader's analysis of the density", "program": "our DFT code", "known_error": "In our tests on over 100 crystals, our DFT code's and VASP's mean charges of an element differed by 0.01 e in the median, and by about 0.3 e at most, in perchlorates, where our DFT code's match a calculation with all the electrons."}, "notes": ["Sites are numbered by element in the order of the structure's list, and are given only where an element's atoms differ by 0.05 e or more.", "A Bader charge is not an oxidation state: in a salt it's usually smaller, and in an alloy it also counts how the atoms share the space.", "Our own script averages the atoms' charges, and gives any maximum of the density on a bond between two like atoms of a non-metal or metalloid to those atoms.", "The remaining notes are on the crystal's structure and ground state.", "The gap in r²SCAN is typically 20 to 30% too narrow, by our tests."], "values": {"mean_charges_e": {"Na": 0.9, "Y": 2.33, "Si": 3.31, "O": -1.64}, "charges_of_unlike_sites_e": {"O1": -1.61, "O2": -1.61, "O3": -1.7, "O4": -1.62, "O5": -1.69, "O6": -1.62, "O7": -1.7, "O8": -1.6, "O9": -1.62}, "mean_basin_volumes_Å3": {"Na": 9.0, "Y": 12.4, "Si": 2.8, "O": 16.0}}, "structure": {"cell": {"a": 8.194, "b": 10.422, "c": 17.525, "beta": 100.31}, "sites": [["Na", "4e", 0, 0.1216, 0.25], ["Na", "8f", 0.182, 0.1897, 0.0836], ["Y", "4e", 0, 0.6078, 0.25], ["Y", "8f", 0.1908, 0.4507, 0.5713], ["Si", "8f", 0.0092, 0.172, 0.5998], ["Si", "8f", 0.1319, 0.3279, 0.3979], ["Si", "8f", 0.2336, 0.1191, 0.7436], ["O", "8f", 0.0017, 0.3228, 0.8785], ["O", "8f", 0.0235, 0.4011, 0.4517], ["O", "8f", 0.0608, 0.0886, 0.6807], ["O", "8f", 0.0913, 0.1794, 0.3833], ["O", "8f", 0.1255, 0.4037, 0.3146], ["O", "8f", 0.1551, 0.1176, 0.9527], ["O", "8f", 0.1727, 0.1577, 0.5556], ["O", "8f", 0.2159, 0.4964, 0.1969], ["O", "8f", 0.2286, 0.2603, 0.7779]], "relaxed_in": "r²SCAN", "starting_structure": "a calculated one from the Materials Project"}, "ground_state": {"method": "r²SCAN", "program": "our DFT code", "energy_above_hull_meV_per_atom": 3, "magnetic_order": "none"}, "run_times": {"this_property": ["Our DFT code, r²SCAN single point with Bader charges (60 atoms, 60 k-points): 67 s on 16 vCPUs (Intel Xeon)."]}}